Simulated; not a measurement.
{"formula": "BaCa14Mg", "space_group": "Amm2", "property": "magnetic moments under pressure", "method": {"name": "r²SCAN, from cells of slightly less and more volume with the shape and atoms relaxed, at 0 K", "program": "dft", "known_error": "In our tests of r²SCAN on three strongly magnetic metals, the net moment's fall with pressure was within 12% of the measured one in two of them, but three times too small in YFe₂, and in 29 crystals whose d ln m/d ln V was 1 or more, another meta-GGA found no magnetic order in half, and typically differed by a factor of two in the rest."}, "caution": "Some of these results are doubtful; see the notes after them.", "values": {"log_moment_slope_with_log_volume": 0.09, "hydrostatic_bulk_modulus_GPa": 17.0}, "structure": {"cell": {"a": 12.859, "b": 7.838, "c": 13.645}, "sites": [["Ba", "2a", 0, 0, 0], ["Ca", "2b", 0.5, 0, 0.0047], ["Ca", "2b", 0.5, 0, 0.5032], ["Ca", "4c", 0.2393, 0, 0.3407], ["Ca", "4c", 0.2576, 0, 0.8363], ["Ca", "4d", 0, 0.2447, 0.7515], ["Ca", "4e", 0.5, 0.2471, 0.2532], ["Ca", "8f", 0.2484, 0.2458, 0.5879], ["Mg", "2a", 0, 0, 0.5064]], "relaxed_in": "r²SCAN", "starting_structure": "a calculated one from the Alexandria database"}, "ground_state": {"method": "r²SCAN", "program": "dft", "energy_above_hull_meV_per_atom": 26, "magnetic_order": "ferromagnetic"}, "notes_on_the_results": {"notes": ["With 2% less and more volume (steps of 0.02 in ln V), and the shape and atoms relaxed, in the same magnetic order, the pressure changes by +0.35 and −0.33 GPa, which is a bulk modulus of 17.0 GPa. Each 1% of volume changes a by 0.34%, b by 0.31% and c by 0.35%.", "The integral of the spin density's size, which is 0.43 μB per atom, changes by −0.22% when squeezed and by +0.15% when stretched, so d ln m/d ln V is 0.09. The net moment changes by −0.033 and +0.030 μB per formula unit.", "Its elastic constants didn't settle whether the structure is mechanically stable, and these results are for it with its symmetry kept.", "The remaining notes are on the crystal's structure and ground state.", "DFT often gives a metal weak moments that the real one lacks, so this one's may not be real."]}, "run_times": {"this_property": ["r²SCAN relaxation in a fixed cell, 8 runs (16 atoms, 128 k-points, spin-polarised): from 2.5 min (2 steps) to 12 min (3 steps) on 16 vCPUs, summing to 50 min."]}}